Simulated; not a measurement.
{"material": "amorphous C₈₄H₁₁Si₅ at 2.723 g/cm³", "nominal_atomic_percent": {"C": 84.0, "H": 11.0, "Si": 5.0}, "how_its_cells_were_made": "Learned potentials (NEPs) cooled 6 melts of about 108 atoms (starting temperature 4000 K) at 35 to 560 K/ps, at the stated density. Of several coolings of each, the amorphous one of lowest energy was annealed by the learned potential PET-MAD. The amorphous ones were 6 from NEP89. VASP, in r²SCAN+rVV10 without spin, then relaxed each glass's atoms at 0 K. Springs hindered gas molecules from forming while it was hot. The density is an input. So fast a quench leaves far more dangling bonds than a real film has, and the composition may really crystallise or unmix.", "cell": "Number 1 of 6. One cell's values scatter about the glass's.", "atoms_in_the_cell": {"C": 90, "H": 12, "Si": 5}, "structure": {"method": "A learned potential's quench, last relaxed in r²SCAN+rVV10 by our DFT code.", "cubic_cell_side_angstrom": 9.095, "positions_angstrom": {"C": [[2.52, 1.24, 1.62], [6.96, 1.8, 2.23], [5.96, 8.76, 1.31], [4.41, 3.86, 4.56], [2.68, 5.53, 2.07], [0.86, 5.71, 0.41], [8.8, 3.52, 8.88], [1.94, 8.16, 4.56], [2.98, 1.11, 7.35], [5.07, 8.68, 5.19], [1.64, 0.14, 2.33], [2.54, 2.9, 5.89], [2.92, 6.97, 1.56], [6.79, 4.41, 6.64], [6.1, 8.28, 2.99], [4.96, 6.63, 0.29], [0.51, 7.7, 4.23], [8.49, 4.89, 4.85], [5.52, 3.84, 7.36], [1.99, 1.86, 6.58], [6.66, 8.64, 5.34], [5.7, 2.54, 1.96], [6.39, 6.79, 3.25], [3.78, 0.02, 3.14], [0.3, 8.4, 6.85], [6.85, 6.12, 2.2], [6.41, 4.68, 0.48], [6.95, 0.21, 7.79], [5.11, 5.33, 0.4], [1.36, 8.3, 7.91], [6.83, 4.66, 2.0], [0.22, 0.5, 2.59], [6.87, 1.38, 3.69], [8.49, 7.61, 1.22], [7.23, 0.58, 6.36], [8.89, 2.91, 6.3], [6.87, 4.78, 5.05], [7.2, 9.03, 3.93], [4.73, 6.24, 5.1], [8.12, 4.06, 2.39], [9.08, 4.7, 3.33], [0.84, 2.84, 0.17], [5.0, 2.55, 6.7], [1.75, 7.76, 1.73], [6.23, 6.22, 4.74], [4.76, 1.55, 9.01], [4.28, 1.66, 7.65], [0.53, 1.73, 6.55], [6.2, 3.46, 8.76], [6.6, 8.02, 8.06], [6.48, 2.29, 4.62], [8.77, 4.9, 0.04], [1.72, 3.87, 5.19], [7.51, 3.01, 6.81], [4.61, 0.33, 0.78], [8.7, 8.71, 3.64], [2.58, 2.79, 2.01], [5.41, 2.57, 0.5], [7.13, 5.69, 7.52], [7.46, 5.56, 8.99], [0.13, 1.95, 2.83], [8.16, 2.67, 2.37], [2.34, 5.28, 5.07], [8.35, 8.94, 1.65], [3.74, 8.5, 8.82], [6.8, 6.93, 7.09], [5.97, 3.7, 4.24], [7.16, 0.65, 1.22], [8.85, 0.54, 6.51], [4.0, 2.78, 5.52], [2.61, 9.09, 8.07], [4.9, 8.68, 3.74], [2.66, 7.52, 5.51], [7.02, 7.21, 5.65], [7.5, 1.18, 8.82], [7.3, 6.76, 0.88], [0.62, 6.98, 1.3], [1.83, 3.5, 0.94], [6.18, 7.57, 0.36], [7.53, 2.75, 8.38], [0.27, 3.93, 5.56], [3.89, 5.19, 4.95], [3.76, 0.55, 1.86], [6.57, 2.01, 6.08], [1.93, 6.31, 6.12], [2.41, 0.13, 3.68], [5.76, 3.89, 2.69], [4.2, 7.5, 5.71], [3.6, 7.15, 0.27], [1.86, 4.86, 1.06]], "H": [[4.05, 1.85, 4.94], [4.23, 4.7, 0.29], [8.56, 0.92, 8.74], [4.53, 8.47, 8.07], [4.67, 0.48, 5.65], [4.92, 1.97, 2.44], [4.71, 4.56, 7.47], [2.2, 1.1, 4.15], [4.37, 7.39, 6.78], [0.73, 8.46, 8.8], [2.36, 1.23, 0.55], [0.87, 1.77, 0.07]], "Si": [[1.3, 6.02, 3.41], [8.96, 6.84, 5.74], [1.27, 3.22, 3.4], [3.87, 4.1, 2.7], [2.03, 6.53, 8.03]]}}, "density": {"method": "It's an input.", "g_per_cm3": 2.72}, "pressure": {"method": "The static pressure at that density, in r²SCAN+rVV10 by our DFT code.", "known_error": "It was within 1.5 GPa of VASP's in 19 films. It depends on the quench, and isn't a prediction of a deposited film's stress.", "gpa": 2.0}, "thermal_conductivity": {"method": "Calculated by the harmonic theory of Allen and Feldman, in r²SCAN+rVV10 without spin, by our plane-wave PAW DFT code. That relaxed the cell's atoms again at its volume, to 0.003 eV/Å, and found its force constants by perturbation theory, at 500 eV and the k-point (¼, ¼, ¼). They were interpolated to 4×4×4 wavevectors. The long-ranged forces of the Born charges are left out in this cell, where the filled and empty levels at that k-point, which may be a defect's, lie within 0.5 eV, and the levels there are smeared by 0.05 eV. A mode's diffusivity sums its couplings to the others by the heat flux, and we gave that sum's delta function a Gaussian's standard deviation of 2.7 meV, which is four spacings of the lower half of the modes. The modes have Bose–Einstein statistics, and the structure is frozen at every temperature. Anharmonicity, the long free paths of sound waves, any electrons' heat and a film's interfaces are left out.", "known_error": "It failed its check, and can read far too low. For 17 films of silicon nitride, silicon and carbon at room temperature, it gave a median 0.7 of the measured value, and 0.4 to 1.0 for eight in ten. It told them apart no better than one constant does. Hydrogenated silicon came out at a third of the measured value, and a bulk diamond-like carbon at under a tenth. Three carbon films read 0.8 to 1.5 at room temperature, and 0.4 to 0.9 at 100 K.", "cautions": ["Some of these results are doubtful; see the notes after them."], "at_300_k_w_per_m_k": 1.69, "along_x_y_and_z_at_300_k_w_per_m_k": [1.69, 2.0, 1.38], "by_temperature_w_per_m_k": {"100 K": 0.405, "150 K": 0.756, "200 K": 1.11, "250 K": 1.42, "300 K": 1.69, "400 K": 2.09, "500 K": 2.35, "600 K": 2.53}, "notes_on_the_results": {"cautions": ["In this cell, halving or doubling the Gaussian changes the value at 100 K by 29%."]}}, "run_times": ["r²SCAN+rVV10 relaxation, perturbation theory and Allen–Feldman sums in our DFT code (107 atoms): 352 s on 16 vCPUs (AMD EPYC)."]}